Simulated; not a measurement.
{"formula": "C6H3ClN2O4", "space_group": "P2_1/c", "property": "Bader charges", "method": {"name": "r²SCAN+rVV10, with Bader's analysis of the density", "program": "our DFT code", "known_error": "In our tests on over 100 crystals, our DFT code's and VASP's mean charges of an element differed by 0.01 e in the median, and by about 0.3 e at most, in perchlorates, where our DFT code's match a calculation with all the electrons."}, "notes": ["Sites are numbered by element in the order of the structure's list, and are given only where an element's atoms differ by 0.05 e or more.", "A Bader charge is not an oxidation state: in a salt it's usually smaller, and in an alloy it also counts how the atoms share the space.", "Our own script averages the atoms' charges, and gives any maximum of the density on a bond between two like atoms of a non-metal or metalloid to those atoms.", "The remaining notes are on the crystal's structure and ground state.", "In a crystal of molecules, the gap in r²SCAN+rVV10 was typically 35 to 45% narrower than by G₀W₀ in our tests."], "structure": {"cell": {"a": 7.368, "b": 7.771, "c": 14.556, "beta": 115.02}, "sites": [["C", "4e", 0.2429, 0.2235, 0.1966], ["C", "4e", 0.2443, 0.1302, 0.7513], ["C", "4e", 0.247, 0.2406, 0.1028], ["C", "4e", 0.2496, 0.5312, 0.2114], ["C", "4e", 0.255, 0.0968, 0.5646], ["C", "4e", 0.2566, 0.5506, 0.118], ["H", "4e", 0.2331, 0.0963, 0.2247], ["H", "4e", 0.2389, 0.1407, 0.8241], ["H", "4e", 0.2664, 0.676, 0.0879], ["O", "4e", 0.1171, 0.0931, 0.952], ["O", "4e", 0.1848, 0.5374, 0.9129], ["O", "4e", 0.3204, 0.5412, 0.5876], ["O", "4e", 0.4028, 0.1698, 0.4592], ["N", "4e", 0.2285, 0.0862, 0.0428], ["N", "4e", 0.2811, 0.0758, 0.4712], ["Cl", "4e", 0.2435, 0.7109, 0.279]], "relaxed_in": "r²SCAN+rVV10", "starting_structure": "a measured one from the Crystallography Open Database"}, "values": {"mean_charges_e": {"C": 0.14, "H": 0.15, "O": -0.47, "N": 0.39, "Cl": -0.18}, "charges_of_unlike_sites_e": {"C1": 0.05, "C2": 0.07, "C3": 0.29, "C4": 0.09, "C5": 0.27, "C6": 0.07}, "mean_basin_volumes_Å3": {"C": 9.9, "H": 5.8, "O": 16.2, "N": 6.6, "Cl": 30.2}}, "ground_state": {"method": "r²SCAN+rVV10", "program": "our DFT code", "energy_above_hull_meV_per_atom": 640, "magnetic_order": "none"}, "run_times": {"this_property": ["Our DFT code, r²SCAN+rVV10 single point with Bader charges (64 atoms, 60 k-points): 73 s on 16 vCPUs (Intel Xeon)."]}}